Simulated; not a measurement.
{"formula": "YPd2Ga3", "space_group": "Cmcm", "property": "electric field gradients and quadrupole couplings", "method": {"name": "r²SCAN", "program": "our DFT code", "known_error": "In our tests on 74 crystals, 83 quadrupole couplings of various elements lay typically 10% from the measured ones, and within 25% four times in five, though small ones can be far off."}, "notes": ["The gradients are for atoms at rest. Vzz is the tensor's principal value of largest size. A coupling is the size of eQVzz/h, for the isotope's tabulated quadrupole moment Q (Stone, IAEA, INDC(NDS)-0833, 2021). A site's number counts its element's sites in the structure's order.", "The gradient at Pd is what is left of large parts that cancel. In our repeats of gradients over 0.3 × 10²¹ V/m² that passed our other checks, our DFT code's and VASP's sizes differed by over a quarter at 3 of 36 sites of Pd and 12 of 55 of Pt."], "caution": "Some of these results are doubtful; see the notes after them.", "values": {"sites": {"Y": {"Vzz_1e21_V_per_m2": -2.54, "asymmetry": 0.45}, "Pd": {"Vzz_1e21_V_per_m2": -3.38, "asymmetry": 0.57, "isotope": "105Pd", "quadrupole_coupling_size_MHz": 53.9, "highest_NQR_line_MHz": 15.3}, "Ga1": {"Vzz_1e21_V_per_m2": -6.07, "asymmetry": 0.47, "Vzz_axis": "along a", "isotope": "69Ga", "quadrupole_coupling_size_MHz": 25.1, "highest_NQR_line_MHz": 13.0}, "Ga2": {"Vzz_1e21_V_per_m2": -6.07, "asymmetry": 0.75, "Vzz_axis": "towards a neighbouring Ga", "isotope": "69Ga", "quadrupole_coupling_size_MHz": 25.1, "highest_NQR_line_MHz": 13.7}}}, "structure": {"cell": {"a": 9.379, "b": 8, "c": 5.671}, "sites": [["Y", "4c", 0, 0.156, 0.25], ["Pd", "8e", 0.2754, 0, 0], ["Ga", "4c", 0, 0.5271, 0.25], ["Ga", "8g", 0.1538, 0.7859, 0.25]], "relaxed_in": "r²SCAN", "starting_structure": "a calculated one from the Alexandria database"}, "ground_state": {"method": "r²SCAN", "program": "our DFT code", "energy_above_hull_meV_per_atom": 85, "magnetic_order": "none"}, "notes_on_the_results": {"notes": ["By Löwdin's projections, Ga1's p orbital along the axis of Vzz holds 0.84 electrons, and the two across it 0.73 each on average; Ga2's p orbital along the axis of Vzz holds 0.81 electrons, and the two across it 0.75 each on average. These counts move charge from anions to cations, so they compare only between sites with like neighbours, and to about 0.03 electron. In our tests an imbalance of under 0.2 electron followed the gradient poorly.", "At Y and Pd, a coarser mesh of k-points may change the gradient by up to a quarter, or by 0.04 × 10²¹ V/m² where it is small.", "The remaining notes are on the crystal's structure and ground state.", "Another structure of this formula, one built by analogy with a form of CePd₂Ga₃, in space group P6/mmm, lies 78 meV per atom below the crystal."]}, "run_times": {"this_property": ["Our DFT code, r²SCAN single point with electric field gradients, 2 runs (12 atoms): 17 s (420 k-points) and 25 s (896 k-points) on 16 vCPUs (Intel Xeon).", "Our DFT code, r²SCAN single point (12 atoms, 420 k-points): 21 s on 16 vCPUs (Intel Xeon).", "Together these used 17 vCPU-minutes."]}}